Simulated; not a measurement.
{"material": "perovskite SrTiO₃, as a (110) film clamped to the lattice of BaSnO₃", "wanted": "its permittivity, soft modes and gap, as a capacitor's dielectric", "series": ["perovskite SrTiO₃, as a (hkl) film clamped to the lattice of BaSnO₃: the film's plane changes", "perovskite SrTiO₃, as a (110) film clamped to the lattice of an electrode: the electrode changes"], "method": "Plane-wave PAW DFT in VASP 6.6.1 (a patched build, r10), at 0 K and without spin, in a neutral periodic cell, Sr₄Ti₄O₁₂. It has a cutoff of 600 eV, mostly the GW potentials, a correction for Pulay stress, and 16 k-points, moved a quarter of a step off Γ. The learned potential PET-MAD searched for distortions from 34 shaken starts, in 2 orientations, and PBEsol relaxed its lowest 2 minima and went on from the lowest. Each functional relaxed the atoms and the lattice itself, and went on downhill wherever a vibration at Γ was unstable, alone or with a strain, whose stiffness was taken from the learned potential. So only distortions with this cell's period were tried. The film is a bulk cell with no surfaces, which can stretch and shear out of its plane. Its strain is counted from the stress-free cell's lattice in the same functional, made cubic at its own volume, and is positive in tension. The electrode gives only its lattice, which is relaxed in that functional without spin. The misfit is between the two crystals' lattices, each averaged to its ideal phase's symmetry. Force constants are by central differences: along all 57 directions in PBEsol, and along the soft and polar ones (11 in r²SCAN+rVV10 and 11 in the LDA) in the others, with PBEsol's between the rest. Optical permittivities and Born charges are by perturbation theory, which VASP doesn't have for meta-GGAs. So each permittivity that is labelled r²SCAN+rVV10 has that functional's structure and forces, but PBEsol's optical part and Born charges on that structure. For fields of 1 MV/cm, the atoms are relaxed at fixed strain under the field's forces on their zero-field Born charges, with the symmetry that the field leaves. Gaps are on a finer mesh through Γ. A hybrid's is for the r²SCAN+rVV10 structure, as PBEsol's gap there plus the hybrid's change from it on a coarse mesh. The dielectric-dependent hybrid is PBE0 with its share of exact exchange set to 1 over PBEsol's mean optical permittivity there.", "definitions": "Permittivities are relative and at fixed strain, for one domain with classical ions at 0 K, and have no part from moving walls, hopping defects or carriers. a, b and c are the conventional axes of the ideal perovskite structure, as this cell deforms them. Where it shears them, values along a, b and c are along the three perpendicular directions that lie nearest to them. A mean is a third of the trace. A numerical range is for every force constant being 0.1 eV/Å² stiffer or softer, and a permittivity is given as over a value where a direction that carries a dipole is too flat to resolve. The permittivity between two fields is the change in electric displacement over the change in field, each applied to the relaxed cell. An axis's soft mode is the lowest transverse vibration that gives at least a tenth of the ions' permittivity along it, or else the one that gives most. Where several give about a tenth, a slight change in the forces can change which that is. Even with no strain, a film's plane can split equal vibrations, and so their share. A negative frequency is an imaginary one. A polar distortion is one that allows a polarisation which the ions on their ideal sites wouldn't, and may be only a dopant's off-centring. Shifts are from the nearest ideal sites, less the anions' mean shift. Their polarisation has no part from the electrons, and includes that of the atoms that move around a dopant or vacancy, which isn't ferroelectricity. Space groups hold within 0.012 Å, and coordinations are Hoppe's effective ones. A cell's framework is the bonds of the cations on Ti's sites, up to 1.3 times each one's mean length. The cell counts as its phase while it keeps most of the ideal framework's bonds, gains few others, and keeps roughly its shape, so it may be tilted, distorted, or rebuilt around a dopant.", "known_errors": ["Against measurements, where the first method is judged by marks that were set beforehand. In these checks alone, a cell with any polar distortion counts as having a 1/ε of 0, since none of the measured crystals is ferroelectric.", "1/ε of titanates and KTaO₃ at room temperature, in r²SCAN+rVV10, PBEsol and the LDA: 5 values are off by a mean 46%, 61% and 32%, or with signs −43%, −61% and −12% (mark 20%). That misses. Scored again afterwards, with each polar cell's own permittivity: 5 values are off by a mean 36%, 42% and 32%, or with signs −33%, −41% and −12%.", "1/ε of rutile, titanates and BaZrO₃ under 50 K, in r²SCAN+rVV10, PBEsol and the LDA: 6 values are off by a mean 32%, 49% and 31%, or with signs −27%, −49% and −2.7% (mark 20%). That misses.", "1/ε between undoped oxides or their axes, in r²SCAN+rVV10, PBEsol and the LDA: 20 changes are off by 23%, 24% and 26% of their mean size (mark 50%); the sign is right in 20, 20 and 20 of 20 (mark 80%). That passes. Scored again afterwards, with each polar cell's own permittivity: 20 changes are off by 24%, 26% and 26% of their mean size; the sign is right in 20, 19 and 20 of 20.", "Whether a crystal, alloy or strained film is ferroelectric when cold, in r²SCAN+rVV10, PBEsol and the LDA: it's right in 17, 15 and 17 of 19 (mark 80%). That passes.", "Anatase's soft mode under strain, with no measurement on strained rutile, in r²SCAN+rVV10, PBEsol and the LDA: 3 changes are off by 113%, 121% and 62% of their mean size (mark 50%); the sign is right in 3, 3 and 3 of 3 (mark 100%). That misses.", "SrTiO₃'s permittivity between ±1 MV/cm at room temperature, from a fit that is probably extrapolated, and which of two directions in rutile a field lowers more, in r²SCAN+rVV10, PBEsol and the LDA: 1 value is off by 39%, 54% and 17%, or with signs 39%, 54% and 17% (mark 30%); the sign is right in 1, 1 and 1 of 1 (mark 100%). That misses.", "Undoped oxides' soft modes at room temperature, in r²SCAN+rVV10, PBEsol and the LDA: 11 values are off by a mean 17%, 27% and 15%, or with signs −14%, −27% and −9% (mark 15%). That misses.", "Lattice constants from rutile to RuO₂, IrO₂ and SnO₂, in r²SCAN+rVV10, PBEsol and the LDA: 6 changes are off by 10%, 17% and 16% of their mean size (mark 20%); the sign is right in 6, 6 and 6 of 6 (mark 100%). That passes.", "Undoped oxides' lattice constants at room temperature, in r²SCAN+rVV10, PBEsol and the LDA: 12 values are off by a mean 0.2%, 0.3% and 1.2%, or with signs −0.2%, −0.3% and −1.2% (mark 0.5%). That passes.", "Undoped oxides' optical permittivity, which for the first method is PBEsol's on its structure, in r²SCAN+rVV10, PBEsol and the LDA: 7 values are off by a mean 15%, 16% and 15%, or with signs 15%, 16% and 15% (mark 10%). That misses.", "Undoped oxides' gaps, mostly optical ones, in HSE06, the dielectric-dependent hybrid, r²SCAN+rVV10, PBEsol and the LDA: 18 values are off by a mean 8%, 6%, 29%, 42% and 40%, or with signs −2.6%, 3.0%, −29%, −42% and −40% (mark 10%); 11 changes are off by 38%, 20%, 38%, 48% and 43% of their mean size (mark 50%); the sign is right in 10, 11, 10, 9 and 10 of 11 (mark 80%). That passes.", "Undoped SrTiO₃ is slightly ferroelectric here in r²SCAN+rVV10 and PBEsol, but not in the LDA, so a change that undoes this can raise its permittivity. The real crystal isn't polar even when cold, because of its ions' quantum motion, which is left out here.", "A ferroelectric cell's permittivity is that of one frozen domain. So a dopant or strain that makes it more polar can lower it here, and yet raise it at room temperature, by bringing the Curie point nearer. No such permittivity has a check against measurements.", "A finer k-mesh moved a soft mode's force constant by up to 0.1 eV/Å² in rutile, anatase and SrTiO₃, which is about 3% of a permittivity of 100, and 30% of one of 1,000. Equivalent axes can differ by as much. Four cases were repeated whole on finer meshes, which moved their gaps by under 1%.", "In the first 63 repeats in Quantum ESPRESSO, with other potentials, PBEsol's 1/ε differed by a median 3%. Soft crystals differed more: KTaO₃'s permittivity was about 330 here and 2,500 there, and BaO's 109 and 75.", "The learned potential slightly favours polar forms. Of the first 135 cells that were searched again from another seed, two ended lower, by 1 and 4 meV per formula unit. "], "doubts": ["Some of these results are doubtful; see the notes after them."], "static_permittivity_normal_to_the_film": {"r²SCAN+rVV10": 39.1, "PBEsol": 38.2, "LDA": 43.8}, "static_permittivity_along_a_b_c": {"r²SCAN+rVV10": [47.5, 47.5, 36.6], "PBEsol": [44.3, 44.3, 35.3], "LDA": [54.1, 54.1, 37.3]}, "mean_static_permittivity": {"r²SCAN+rVV10": 43.8, "PBEsol": 41.3, "LDA": 48.5}, "principal_static_permittivities": {"r²SCAN+rVV10": [23.5, 39.1, 68.9], "PBEsol": [22.4, 38.2, 63.2], "LDA": [25.5, 43.8, 76.2]}, "optical_permittivity_along_a_b_c": {"PBEsol on the r²SCAN+rVV10 structure": [5.46, 5.46, 5.09], "PBEsol": [5.39, 5.39, 5.06], "LDA": [5.62, 5.62, 5.18]}, "normal to the film": {"static_permittivity's_numerical_range": {"r²SCAN+rVV10": [38.4, 39.9], "PBEsol": [37.5, 39.1], "LDA": [42.9, 44.8]}, "permittivity_between_fields_of_±1_MV_per_cm": {"r²SCAN+rVV10": 39.5, "PBEsol": 38.3, "LDA": 43.9}, "polarisation_gained_in_each_field_uC_per_cm2": {"r²SCAN+rVV10": [3.41, 3.41], "PBEsol": [3.3, 3.3], "LDA": [3.8, 3.8]}, "energy_stored_in_each_field_J_per_cm3": {"r²SCAN+rVV10": [1.72, 1.72], "PBEsol": [1.65, 1.65], "LDA": [1.9, 1.9]}}, "soft_mode_along_a_b_c_per_cm": {"r²SCAN+rVV10": [87, 87, 87], "PBEsol": [94, 94, 94], "LDA": [95, 95, 95]}, "its_share_of_the_ions'_permittivity": {"r²SCAN+rVV10": [0.18, 0.18, 0.3], "PBEsol": [0.26, 0.26, 0.4], "LDA": [0.27, 0.27, 0.39]}, "the_cell's_lowest_and_highest_optical_vibration_per_cm": {"PBEsol": [58, 776]}, "gap_eV": {"r²SCAN+rVV10": 2.9, "PBEsol": 2.58, "LDA": 2.4, "HSE06": 4.05, "dielectric-dependent hybrid": 4.22}, "dielectric-dependent_hybrid's_share_of_exact_exchange": 0.187, "space_group": {"r²SCAN+rVV10": "Cc, with a polar distortion", "PBEsol": "Cc, with a polar distortion", "LDA": "Cc, with a polar distortion"}, "a_b_c_A": {"r²SCAN+rVV10": [3.963, 3.963, 4.121], "PBEsol": [3.957, 3.957, 4.122], "LDA": [3.914, 3.914, 4.085]}, "angles_deg": {"r²SCAN+rVV10": [90.0, 90.0, 94.7], "PBEsol": [90.0, 90.0, 94.9], "LDA": [90.0, 90.0, 95.1]}, "volume_per_formula_unit_A3": {"r²SCAN+rVV10": 64.49, "PBEsol": 64.32, "LDA": 62.34}, "mean_polar_shift_of_Ti_along_a_b_c_A": {"r²SCAN+rVV10": [-0.126, 0.126, 0.194], "PBEsol": [-0.135, 0.135, 0.2], "LDA": [-0.113, 0.113, 0.19]}, "polarisation_of_the_ions'_shifts_by_formal_charges_uC_per_cm2": {"r²SCAN+rVV10": 39.0, "PBEsol": 42.6, "LDA": 39.8}, "mean_angle_at_the_anions_that_join_octahedra_deg": {"r²SCAN+rVV10": 166.2, "PBEsol": 164.6, "LDA": 165.5}, "as_a_film": {"normal_along_a_b_c": [0.71, 0.71, 0.0], "electrode's_a_A": {"r²SCAN+rVV10": [4.121], "PBEsol": [4.122], "LDA": [4.085]}, "strain_of_a_that_sets_the_plane_percent": {"r²SCAN+rVV10": [5.74], "PBEsol": [5.89], "LDA": [6.0]}, "mean_stress_in_the_plane_GPa": {"r²SCAN+rVV10": 12.7, "PBEsol": 11.8, "LDA": 13.8}, "energy_over_the_stress-free_cell_meV_per_formula_unit": {"r²SCAN+rVV10": 318.9, "PBEsol": 304.3, "LDA": 353.4}}, "what_explains_them_in_r²SCAN+rVV10": {"by_element": {"Sr": {"mean_bond_A": 2.766, "shortest_bond_A": 2.605, "coordination": 10.3, "largest_shift_A": 0.26, "mean_PBEsol_born_charge_along_a_b_c_e": [2.53, 2.53, 2.63]}, "Ti": {"mean_bond_A": 1.925, "shortest_bond_A": 1.847, "coordination": 4.6, "largest_shift_A": 0.26, "mean_PBEsol_born_charge_along_a_b_c_e": [6.0, 6.0, 5.17]}, "O": {"largest_shift_A": 0.18, "mean_PBEsol_born_charge_along_a_b_c_e": [-2.84, -2.84, -2.6]}}, "framework's_bonds": {"ideal": 24, "lost": 0, "new": 0}, "valence_edge": {"over_the_mean_potential_at_the_oxygen_cores_eV": 122.24, "elements'_shares": {"O": 0.97}}, "conduction_edge": {"over_the_mean_potential_at_the_oxygen_cores_eV": 125.14, "elements'_shares": {"Ti": 0.87, "O": 0.1}}}, "changes": {"from": "perovskite SrTiO₃, as a (110) film at 0% biaxial strain", "1000 over the static permittivity normal to the film": {"r²SCAN+rVV10": 23.5, "PBEsol": 21.8, "LDA": 21.7, "methods_agree_on_the_sign": "yes", "note": "In r²SCAN+rVV10 this change is only an estimate, since a direction in the cell that it's compared with is too flat to resolve. With a force constant of 0.02 eV/Å² there, 1000 over that cell's permittivity is 2.1, but it could be from 0 to 2.9."}, "1000 over the mean static permittivity": {"r²SCAN+rVV10": 21.2, "PBEsol": 20.9, "LDA": 20.4, "methods_agree_on_the_sign": "yes", "note": "In r²SCAN+rVV10 this change is only an estimate, since a direction in the cell that it's compared with is too flat to resolve. With a force constant of 0.02 eV/Å² there, 1000 over that cell's permittivity is 1.6, but it could be from 0 to 2.5."}, "the permittivity between fields of ±1 MV/cm normal to the film": {"r²SCAN+rVV10": -240.5, "PBEsol": -271.7, "LDA": -193.1, "methods_agree_on_the_sign": "yes"}, "the gap, in eV": {"r²SCAN+rVV10": 0.51, "PBEsol": 0.47, "LDA": 0.43, "HSE06": 0.54, "dielectric-dependent hybrid": 0.79, "methods_agree_on_the_sign": "yes"}}, "r²SCAN+rVV10_structure": {"cell_A": [[3.798, 3.798, 0.0], [4.121, -4.121, 0.0], [0.0, 0.0, -8.242]], "fractional_positions": {"Sr": "0.0044 0.9795 0.4878; 0.9956 0.9795 0.9878; 0.4956 0.4795 0.4878; 0.5044 0.4795 0.9878", "Ti": "0.9995 0.4823 0.7354; 0.0005 0.4823 0.2354; 0.5005 0.9823 0.7354; 0.4995 0.9823 0.2354", "O": "0.9853 0.5086 0.5123; 0.0147 0.5086 0.0123; 0.2694 0.2830 0.7488; 0.5147 0.0086 0.5123; 0.2331 0.2467 0.2657; 0.4853 0.0086 0.0123; 0.2306 0.7830 0.7488; 0.2669 0.7467 0.2657; 0.7669 0.2467 0.7657; 0.7331 0.7467 0.7657; 0.7306 0.2830 0.2488; 0.7694 0.7830 0.2488"}}, "notes_on_the_results": {"doubts": ["In r²SCAN+rVV10, PBEsol and the LDA the cell is polar, so its permittivity may be a frozen ferroelectric's, and far from that at room temperature."]}, "run_times": ["a search with the learned potential PET-MAD, 3 runs (20 atoms): 73 to 157 s each on 16 vCPUs (AMD EPYC).", "PBEsol relaxation in VASP, 6 runs (20 atoms): 125 to 666 s each on 16 vCPUs (AMD EPYC).", "PBEsol forces on displaced atoms in VASP, 4 runs (20 atoms): 978 to 1,289 s each on 16 vCPUs (AMD EPYC).", "r²SCAN+rVV10 relaxation in VASP, 4 runs (20 atoms): 293 to 2,028 s each on 16 vCPUs (AMD EPYC).", "PBEsol permittivity and Born charges by perturbation theory in VASP, 3 runs (20 atoms): 999 to 1,308 s each on 16 vCPUs (AMD EPYC).", "r²SCAN+rVV10 forces on displaced atoms in VASP, 6 runs (20 atoms): 593 to 999 s each on 16 vCPUs (AMD EPYC).", "r²SCAN+rVV10 relaxation under constant forces in VASP (20 atoms): 726 s on 16 vCPUs (Intel Xeon).", "r²SCAN+rVV10 levels on a fine mesh in VASP (20 atoms): 379 s on 16 vCPUs (AMD EPYC).", "PBEsol relaxation under constant forces in VASP (20 atoms): 230 s on 16 vCPUs (AMD EPYC).", "PBEsol levels on a fine mesh in VASP, 3 runs (20 atoms): 135 to 184 s each on 16 vCPUs (AMD EPYC, Intel Xeon).", "LDA relaxation in VASP, 3 runs (20 atoms): 225 to 1,144 s each on 16 vCPUs (AMD EPYC).", "LDA forces on displaced atoms in VASP, 3 runs (20 atoms): 135 to 649 s each on 16 vCPUs (AMD EPYC).", "LDA permittivity and Born charges by perturbation theory in VASP (20 atoms): 606 s on 16 vCPUs (AMD EPYC).", "LDA relaxation under constant forces in VASP (20 atoms): 209 s on 16 vCPUs (AMD EPYC).", "LDA levels on a fine mesh in VASP (20 atoms): 259 s on 16 vCPUs (AMD EPYC).", "HSE06 single point in VASP, 2 runs (20 atoms): 371 to 412 s each on 32 vCPUs (AMD EPYC).", "dielectric-dependent hybrid single point in VASP (20 atoms): 318 s on 32 vCPUs (Intel Xeon)."]}